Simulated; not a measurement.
{"formula": "RbCaBr3", "space_group": "Pnma", "property": "surface energy and band edges", "of": {"face": "(1 0 0)", "termination": "2 Br, with Rb at 1.02 Å beneath it as cut"}, "method": {"name": "r²SCAN+rVV10 on a slab, with HSE06 for the band edges that are marked so", "program": "dft", "known_error": "In our tests on ten faces, ionisation energies were on average 0.4 eV off in HSE06 and 0.8 in r²SCAN, and up to 1.1 and 1.7 too low (MgO), and seven faces' affinities 0.3 and 0.4 eV off on average, and up to 0.9 and 1.2; the surface energy is untested."}, "notes": ["The band edges are the crystal's own, and leave out the face's states in the gap.", "The cut breaks 7.1 Rb–Br (3.44 to 3.67 Å) and 4.7 Ca–Br (2.88 Å) bonds per nm², for the two new faces together.", "The slab is bare and stoichiometric. A learned potential (PET-OMat) chose its cut and starting positions, from which r²SCAN+rVV10 relaxed it, with its middle held. A reconstruction may have been missed.", "The remaining notes are on the crystal's structure and ground state.", "The gap of a halide in r²SCAN+rVV10 is typically 25 to 35% too narrow, by our tests."], "structure": {"cell": {"a": 8.028, "b": 11.119, "c": 7.648}, "sites": [["Rb", "4c", 0.0708, 0.25, 0.477], ["Ca", "4a", 0, 0, 0], ["Br", "4c", 0.4865, 0.25, 0.5843], ["Br", "8d", 0.1984, 0.5424, 0.6938]], "relaxed_in": "r²SCAN+rVV10", "starting_structure": "a calculated one from the Materials Cloud three-dimensional crystals database, as copied in the data set Massive Atomic Diversity", "slab": {"atoms": 60, "thickness_A": 24.1, "surface_cell": {"a": 7.65, "b": 11.12, "gamma": 90.0}}}, "values": {"surface_energy_J_per_m2": 0.34, "ionisation_energy_eV": 7.66, "electron_affinity_eV": 2.27, "ionisation_energy_hse06_eV": 8.13, "electron_affinity_hse06_eV": 2.17, "gap_at_face_eV": 4.88, "filled_surface_states_above_valence_top_eV": 0.51, "tensile_surface_stress_averaged_over_directions_N_per_m": 0.1, "outer_atoms_move_out_from_slab_middle_A": {"Br": -0.19}}, "ground_state": {"method": "r²SCAN+rVV10", "program": "dft", "energy_above_hull_meV_per_atom": 6, "magnetic_order": "none"}, "notes_on_the_results": {"notes": ["The remaining notes are on the crystal's structure and ground state.", "The crystal lies 6 meV per atom above another structure of this formula, one built by analogy with a form of KCaBr₃, in space group Cmcm."]}, "run_times": {"this_property": ["The learned potential PET-OMat, first guess at the structure, which DFT may not use (20 atoms): 9 s on 4 vCPUs (Intel Xeon).", "The learned potential PET-OMat, screening and relaxations of candidate slabs, 3 runs (at most 128 atoms): from 49 s (1 face) to 7.9 min (13 faces) on 16 vCPUs (AMD EPYC), summing to 9.7 min.", "r²SCAN+rVV10 single point, 10 runs (cell with vacuum): from 9 s (20 atoms, 9 k-points) to 31 s (60 atoms, 6 k-points) on 16 vCPUs (AMD EPYC), summing to 3.3 min.", "r²SCAN+rVV10 single point, 6 runs (20 atoms): from 13 s (3×3×3 k-mesh) to 24 s (9 k-points, cell with vacuum) on 4 vCPUs (AMD EPYC), summing to 1.9 min.", "r²SCAN+rVV10 relaxation in a fixed cell, 8 runs (cell with vacuum): from 15 s (20 atoms, 6 k-points, 5 steps) to 57 s (60 atoms, 6 k-points, 5 steps) on 16 vCPUs (AMD EPYC), summing to 5.0 min.", "r²SCAN+rVV10 single point with band energies, 4 runs (cell with vacuum): from 63 s (40 atoms, 9 k-points, bands at 16 k-points) to 2.0 min (60 atoms, 6 k-points, bands at 14 k-points) on 16 vCPUs (AMD EPYC), summing to 6.0 min.", "r²SCAN+rVV10 single point with band energies, 2 runs (20 atoms, bands at 1 k-point): 12 s (8 k-points) and 13 s (18 k-points) on 4 vCPUs (AMD EPYC).", "HSE06 single point with band energies (20 atoms, 8 k-points, bands at 1 k-point): 15 s on 16 vCPUs (AMD EPYC).", "HSE06 single point, 4 runs (4 k-points, cell with vacuum): from 23 s (20 atoms) to 72 s (40 atoms) on 16 vCPUs (AMD EPYC), summing to 3.2 min.", "Together these used 7.5 vCPU-hours.", "These runs were for 4 cuts of its faces together."]}}